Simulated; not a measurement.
{"formula": "Ni3Au2Zn4", "space_group": "C2/m", "property": "plasma frequency and Fermi velocity", "method": {"name": "r²SCAN", "program": "The DFT code and BoltzTraP2 26.3.1", "known_error": "In our tests on 28 metals, its plasma frequencies missed the measured ones by 13% in the median and were mostly too high, most of all in the magnets Fe and FeSn, at 1.7 and 2.6 times the measured."}, "notes": ["BoltzTraP2 interpolated the bands from 3682 irreducible k-points. The sums over the Fermi surface are at 300 K, without spin–orbit coupling. The plasma frequency is Drude's, unscreened. All electrons are taken to have one mean free path λ, which isn't calculated. Correlations that make electrons heavier are left out."], "structure": {"cell": {"a": 8.096, "b": 3.829, "c": 7.917, "beta": 104.33}, "sites": [["Ni", "2a", 0, 0, 0], ["Ni", "4i", 0.3388, 0, 0.4397], ["Au", "4i", 0.3294, 0, 0.7766], ["Zn", "4i", 0.0142, 0, 0.3495], ["Zn", "4i", 0.3379, 0, 0.1127]], "relaxed_in": "r²SCAN", "starting_structure": "a calculated one from the Alexandria database"}, "values": {"plasma_frequency_eV": 5.51, "rms_fermi_velocity_1e5_m_per_s": 6.13, "resistivity_times_mean_free_path_1e-16_ohm_m2": 10.5, "lowest_plasma_frequency_eV": 4.76, "highest_plasma_frequency_eV": 6.18, "resistivity_times_mean_free_path_along_best_axis_1e-16_ohm_m2": 8.97, "resistivity_times_mean_free_path_along_worst_axis_1e-16_ohm_m2": 13.6}, "ground_state": {"method": "r²SCAN", "program": "dft", "energy_above_hull_meV_per_atom": 66, "magnetic_order": "none"}, "notes_on_the_results": {"notes": ["The plasma frequency is 6.18 eV at 9° from a, 5.50 along b and 4.76 at 9° from the normal to the ab plane, with a root mean square of 5.51. On their own k-mesh, these sums have 0.41 states per eV and atom at the Fermi level.", "The resistivity times λ is 8.97 × 10⁻¹⁶ Ω m² at 7° from a, 9.80 along b and 13.6 at 7° from the normal to the ab plane, with a harmonic mean of 10.5."]}, "run_times": {"this_property": ["r²SCAN single point with band energies, 9 runs (9 atoms, 384 k-points): from 13 s (bands at 164 k-points) to 27 s (bands at 1,228 k-points) on 16 vCPUs (AMD EPYC), summing to 3.1 min.", "BoltzTraP2, band interpolation and Boltzmann transport, 3 runs (9 atoms, 6 bands): from 8 s (518 irreducible k-points) to 18 s (1,214 irreducible k-points) on 4 vCPUs (AMD EPYC), summing to 35 s.", "BoltzTraP2, band interpolation and Boltzmann transport (9 atoms, 6 bands, 3,682 irreducible k-points): 47 s on 32 vCPUs (AMD EPYC).", "Together these used 77 vCPU-minutes."]}}